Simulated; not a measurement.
{"formula": "K2HBO2", "space_group": "Cmc2_1", "property": "relaxed structure and formation energy", "method": {"name": "r²SCAN", "program": "dft", "known_error": "On oxides and halides in our tests, it missed measured formation enthalpies by 0.07 eV per atom and volumes by 1% on average. Its competing phases and elements may have used any of our builds. Put on one zero, their energies agreed within 0.13 meV per atom in nine of ten, but about one magnetic run in fifty ended in another state."}, "notes": ["A learned potential took the relaxation's first steps, and DFT finished it. No distortion of lower symmetry was looked for, except any that an order of spins or orbitals brings, so the crystal may be unstable against one.", "The hull is built from a list of measured and predicted phases of these elements, in the same method. Most of those were relaxed by a learned potential and then loosely by DFT, which in a few left the potential's cell as it was.", "The formation energy is relative to bcc K, H₂ molecules, α-rhombohedral B and O₂ molecules.", "Our list of phases has no other structure of this formula, so none was compared.", "The gap in r²SCAN is typically 20 to 30% too narrow, by our tests."], "values": {"formation_energy_eV_per_atom": -1.699, "energy_above_hull_meV_per_atom": 54, "cohesive_energy_eV_per_atom": 4.35, "band_gap_eV": 5.22, "gap_is_direct": false, "least_direct_gap_eV": 5.29, "density_g_per_cm3": 2.22, "volume_Å3_per_atom": 15.2, "magnetic_order": "none", "dimensions_of_bonding": 3, "is_polar": true, "nearest_neighbours_Å": {"H–B": 1.27, "B–O": 1.34, "K–O": 2.66}, "neighbours": {"K": "5 O (3 at 2.66 to 2.71 and 2 at 3.05 to 3.20 Å) and 2 H at 2.67 and 2.70 Å", "H": "1 B at 1.27 Å and 4 K (2 at 2.67 and 2 at 2.70 Å)", "B": "1 H at 1.27 Å and 2 O at 1.34 Å (O–B–O 133°)", "O": "1 B at 1.34 Å and 5 K (3 at 2.66 to 2.71 and 2 at 3.05 to 3.20 Å)"}, "shortest_distances_of_other_pairs_Å": {"K–B": 3.14, "K–K": 3.32}, "lowest_mixture_of_other_formulas": [{"formula": "K4B2O5", "space_group": "C2/c", "share_of_atoms": 0.733, "formation_energy_eV_per_atom": -2.24, "structure_is_by_analogy": true}, {"formula": "KBH4", "space_group": "P4_2/nmc", "share_of_atoms": 0.2, "formation_energy_eV_per_atom": -0.455, "structure_is_from": "the Materials Project"}, {"formula": "KH", "space_group": "Fm-3m", "share_of_atoms": 0.067, "formation_energy_eV_per_atom": -0.292, "structure_is_from": "the Materials Project"}], "energy_above_that_mixture_meV_per_atom": 54}, "structure": {"cell": {"a": 11.071, "b": 5.803, "c": 5.676}, "sites": [["K", "8b", 0.1501, 0.2466, 0], ["H", "4a", 0, 0.4352, 0.3127], ["B", "4a", 0, 0.2762, 0.4677], ["O", "8b", 0.1114, 0.2075, 0.5304]], "relaxed_in": "r²SCAN", "before_relaxation": {"source": "a calculated one from the Alexandria database", "space_group": "Cmc2_1", "cell": {"a": 11.152, "b": 5.958, "c": 5.781}, "sites": [["K", "8b", 0.1501, 0.2397, 0], ["H", "4a", 0, 0.4327, 0.3179], ["B", "4a", 0, 0.2768, 0.4709], ["O", "8b", 0.1114, 0.2082, 0.5328]]}}, "notes_on_the_results": {"notes": ["No moments survive from a start with parallel spins.", "The band gap is indirect, from the zone-boundary point k = (0.5, 0.5, 0) to a point near k = (0, 0.27, 0). The least direct gap lies at a point near k = (0, 0.33, 0). Here k is in the reciprocal axes of the conventional cell."]}, "run_times": {"relaxation_and_ground_state": ["The learned potential PET-MAD, first guess at the structure, which DFT may not use (12 atoms): 17 s on 4 vCPUs (AMD EPYC).", "r²SCAN single point, 2 runs (12 atoms): 29 s (48 k-points, spin-polarised) and 35 s (240 k-points) on 4 vCPUs (Intel Xeon).", "r²SCAN relaxation (12 atoms, 48 k-points, 7 steps): 12 s on 4 vCPUs (Intel Xeon).", "r²SCAN single point with band energies, 3 runs (12 atoms, 48 k-points): from 18 s (bands at 7 k-points) to 40 s (bands at 76 k-points) on 4 vCPUs (Intel Xeon), summing to 80 s.", "Together these used 12 vCPU-minutes."]}}